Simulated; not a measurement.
{"formula": "Sr2Pt4CuP3", "space_group": "P-4m2", "property": "orbital make-up of the electronic states", "method": {"name": "r²SCAN, with Löwdin's projections of the states", "program": "our DFT code", "known_error": "In our tests on 61 crystals, our DFT code and VASP agreed within 0.05 eV on a centre and 1 point on a share nine times in ten, but another choice of orbitals often changes a share by 10 to 60% of itself, and typically moves a centre by 0.1 eV, or by 0.3 for an early metal's d and 0.7 for a metal's p."}, "notes": ["Our DFT code projects the states on free atoms' orbitals, made orthogonal by Löwdin's method, and our own script averages over energy, so counts and shares are approximate.", "A shell's centre is the mean energy of the middle 80% of its filled states, over all its element's atoms, and its marks are the means around their 10% and 90% points. Its count includes its share of the bonds, so a formally empty shell has one too.", "Energies are from the Fermi level, and states are counted down to −12 eV, or −17 for P 3p. A shell may have gaps between its marks, so its centre is a mean and needn't be a level. Weight in a distant band can pull a mark far out, and the centre too.", "Densities of states are of both spins, and are converged to about 5%, except beside narrow peaks and in dips. Those at the Fermi level are averaged over about 0.1 eV, so beside a steep edge they take in its tail.", "The rest of the states lies in shells that aren't named, such as most elements' outer s, or in no orbital, as between the atoms. Most metals' empty p shells aren't projected on, so their neighbours' counts and shares take in part of that weight.", "The empty d shell of Sr is projected on for the shares, and not for the counts.", "The d shell of Sr is wide enough to take in part of the neighbours' states, so its weight at the Fermi level can be too high.", "These states are calculated without spin–orbit coupling, which would split Pt 5d."], "structure": {"cell": {"a": 4.315, "c": 9.626}, "sites": [["Sr", "2g", 0, 0.5, 0.2564], ["Pt", "1a", 0, 0, 0], ["Pt", "1b", 0.5, 0.5, 0], ["Pt", "2g", 0, 0.5, 0.6255], ["Cu", "1c", 0.5, 0.5, 0.5], ["P", "1d", 0, 0, 0.5], ["P", "2g", 0, 0.5, 0.8713]], "relaxed_in": "r²SCAN", "starting_structure": "a calculated one from the Alexandria database"}, "values": {"filled_shells": {"Pt 5d": {"electrons_per_atom": 9.0, "centre_eV": -3.89, "lower_mark_eV": -6.0, "upper_mark_eV": -1.5}, "Cu 3d": {"electrons_per_atom": 9.8, "centre_eV": -2.77, "lower_mark_eV": -4.5, "upper_mark_eV": -1.5}, "P 3p": {"electrons_per_atom": 3.8, "centre_eV": -4.67, "lower_mark_eV": -7.0, "upper_mark_eV": -0.8}}, "states_at_the_fermi_level_per_eV_per_atom": 0.4, "mean_states_per_eV_per_atom_in_ranges_from_the_fermi_level": {"−1.5 to 0 eV": 0.52, "−0.3 to 0 eV": 0.38, "0 to 0.3 eV": 0.44, "0 to 1.5 eV": 0.34}, "shares_at_the_fermi_level_percent": {"Pt 5d": 39, "P 3p": 30, "Sr 4d": 15, "Cu 3d": 3, "the rest": 14}, "states_at_the_fermi_level_per_eV_per_atom_of_its_element": {"Sr 4d": 0.29, "Pt 5d": 0.38, "Cu 3d": 0.13, "P 3p": 0.39}}, "ground_state": {"method": "r²SCAN", "program": "our DFT code", "energy_above_hull_meV_per_atom": 108, "magnetic_order": "none"}, "notes_on_the_results": {"notes": ["Within 1.5 eV of the Fermi level the density of states, per eV and atom and averaged over about 0.1 eV, is highest (0.73) at −0.80 eV. Within 1.5 eV of the Fermi level it is lowest (0.25) at +1.00 eV."]}, "run_times": {"this_property": ["Our DFT code, r²SCAN single point with density of states, 2 runs (10 atoms, 256 k-points, 1,575-point k-mesh for the density of states): 29 to 30 s each on 16 vCPUs (AMD EPYC).", "Of these, the runs added for the analysis of the shells (methods run: r²SCAN) used 7.7 vCPU-minutes.", "Of these, the runs added for the analysis of the Fermi level (methods run: r²SCAN) used 8.0 vCPU-minutes.", "A calculation may also rest on runs that weren't added for it."]}}